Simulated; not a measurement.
{"material": "Mo(110) on WO₂(111) (tugarinovite structure)", "family": "metal films on metallic oxides", "design": {"metal": "Mo(110)", "substrate": "WO2(111)"}, "interface": "Mo(110) on WO₂(111) (tugarinovite structure)", "metal_structure": "bcc", "model": "A clean film on a clean face, at 0 K. It is strained to a common cell with at least six of its atoms to a layer, and never to a smaller one or a multiple of that, even where the two lattices match, so it usually meets the face at many different sites. The work of adhesion is the work to part them, or twice the metal's surface energy if that is less. The contact angle follows from it by the Young–Dupré equation.", "method": "r²SCAN+rVV10 with PAW at 450 eV, in the DFT code. The learned potential PET-MAD searched for the face's reconstruction and the film's placing, and DFT relaxed the lowest that it found, with the ceramic's lower half held and the film's outer layers rigid. There is no dipole correction. Each material's crystal and surface energy, and an insulator's band edges, were calculated once beforehand, and aren't among this design's timed runs.", "check_against_measurements": {"summary": "No measurement of wetting was found for these crystals, so the values are unchecked. On insulating oxides and halides, the same method's changes were 0.73 J/m² off, against 0.84 for predicting none.", "properties": {}}, "known_limit": "There is no Hubbard U, and no spin unless the metal is a magnet, so the oxide's metal ions at the cut face may be poorly described.", "work_of_adhesion_J_per_m2": 2.64, "work_to_part_J_per_m2": 2.64, "work_to_part_before_sides_relax_J_per_m2": 3.86, "work_to_part_by_PET_MAD_J_per_m2": 2.12, "given_back_as_sides_relax_J_per_m2": {"film": 0.1, "ceramic": 1.13}, "contact_angle_degrees": 103, "metal_surface_energy_J_per_m2": 3.37, "ceramic_surface_energy_mean_of_both_faces_J_per_m2": 2.12, "first_layer_above_highest_ceramic_atom_angstrom": 1.6, "first_layer_to_nearest_ceramic_atom": {"Mo–O": {"least_angstrom": 2.02, "mean_angstrom": 2.42, "film_atoms": 16, "film_atoms_near_the_least": 11, "near_means_within_angstrom": 0.35}, "Mo–W": {"least_angstrom": 2.67, "mean_angstrom": 2.88, "film_atoms": 16, "film_atoms_near_the_least": 13, "near_means_within_angstrom": 0.35}}, "in_the_top_angstrom_of_a_cell_of_the_bare_face": "4 O and 4 W", "area_angstrom2": 109.7, "film_principal_strains": [0.0132, -0.0318], "angle_as_laid_between_film_shortest_in_plane_bond_and_face_shortest_repeat_degrees": 9.7, "k_mesh": [4, 2, 1], "crystals": ["WO₂ is indexed in P21/c, with a = 5.550 Å, b = 4.898 Å, c = 5.660 Å, β = 120.7°, as DFT relaxed it. It started from the Crystallography Open Database's entry 1548686, which PET-MAD relaxed first."], "structure_relaxed_by_PET_MAD": {"cell_angstrom": [[4.935, 5.628, 0.0], [-9.617, 11.256, 0.0], [0.0, 0.0, 28.113]], "elements": ["O", "O", "O", "O", "O", "O", "O", "O", "W", "W", "W", "W", "W", "W", "W", "W", "O", "O", "O", "O", "O", "O", "O", "O", "O", "O", "O", "O", "O", "O", "O", "O", "W", "W", "W", "W", "W", "W", "W", "W", "O", "O", "O", "O", "O", "O", "O", "O", "O", "O", "O", "O", "O", "O", "O", "O", "W", "W", "W", "W", "W", "W", "W", "W", "O", "O", "O", "O", "O", "O", "O", "O", "O", "O", "O", "O", "O", "O", "O", "O", "W", "W", "W", "W", "W", "W", "W", "W", "O", "O", "O", "O", "O", "O", "O", "O", "Mo", "Mo", "Mo", "Mo", "Mo", "Mo", "Mo", "Mo", "Mo", "Mo", "Mo", "Mo", "Mo", "Mo", "Mo", "Mo", "Mo", "Mo", "Mo", "Mo", "Mo", "Mo", "Mo", "Mo", "Mo", "Mo", "Mo", "Mo", "Mo", "Mo", "Mo", "Mo", "Mo", "Mo", "Mo", "Mo", "Mo", "Mo", "Mo", "Mo", "Mo", "Mo", "Mo", "Mo", "Mo", "Mo", "Mo", "Mo", "Mo", "Mo", "Mo", "Mo", "Mo", "Mo", "Mo", "Mo", "Mo", "Mo", "Mo", "Mo", "Mo", "Mo", "Mo", "Mo"], "positions_angstrom": [[3.621, 4.929, 5.549], [-1.187, 10.557, 5.549], [-1.42, 2.068, 5.564], [-6.228, 7.696, 5.564], [-1.287, 7.755, 5.54], [-6.096, 13.383, 5.54], [-1.173, 4.89, 5.5], [-5.982, 10.518, 5.5], [2.472, 6.156, 6.347], [-2.337, 11.784, 6.347], [-0.227, 3.298, 6.296], [-5.036, 8.926, 6.296], [-0.156, 9.03, 6.317], [-4.964, 14.658, 6.317], [-2.28, 6.177, 6.277], [-7.088, 11.805, 6.277], [1.093, 7.518, 6.783], [-3.715, 13.146, 6.783], [1.204, 4.653, 6.818], [-3.605, 10.281, 6.818], [-3.592, 4.696, 6.73], [-8.4, 10.324, 6.73], [1.031, 1.823, 6.776], [-3.777, 7.451, 6.776], [-1.192, 3.767, 7.881], [-6.001, 9.395, 7.881], [-1.31, 6.621, 7.881], [-6.119, 12.249, 7.881], [3.46, 6.588, 7.936], [-1.348, 12.216, 7.936], [-1.152, 9.449, 7.915], [-5.96, 15.077, 7.915], [-2.502, 5.08, 8.442], [-7.311, 10.708, 8.442], [0.036, 7.94, 8.478], [-4.773, 13.568, 8.478], [-0.069, 2.204, 8.479], [-4.878, 7.832, 8.479], [2.264, 5.066, 8.521], [-2.544, 10.694, 8.521], [-3.781, 6.236, 9.221], [-8.59, 11.864, 9.221], [1.415, 9.157, 9.251], [-3.394, 14.785, 9.251], [1.187, 3.401, 9.259], [-3.622, 9.029, 9.259], [0.926, 6.296, 9.335], [-3.883, 11.924, 9.335], [-1.036, 7.907, 10.252], [-5.86, 13.567, 10.205], [3.365, 5.09, 10.26], [-1.467, 10.697, 10.247], [-1.501, 5.059, 10.257], [-6.291, 10.711, 10.248], [-1.124, 2.24, 10.243], [-5.934, 7.864, 10.225], [2.309, 3.428, 11.015], [-2.492, 9.074, 11.072], [-0.108, 0.644, 11.097], [-4.953, 6.216, 11.032], [-0.095, 6.241, 11.12], [-4.928, 11.94, 11.11], [-2.511, 3.436, 11.071], [-7.266, 9.072, 11.083], [1.037, 4.708, 11.627], [-3.832, 10.369, 11.638], [1.221, 1.937, 11.517], [-3.629, 7.514, 11.591], [1.299, 7.492, 11.632], [-3.543, 13.213, 11.62], [-3.894, 4.67, 11.6], [-8.583, 10.369, 11.659], [3.688, 6.637, 12.725], [-1.124, 12.263, 12.572], [-1.44, 3.828, 12.713], [-6.124, 9.44, 12.665], [3.437, 3.741, 12.642], [-1.426, 9.506, 12.682], [-1.184, 6.656, 12.697], [-6.061, 12.302, 12.715], [2.35, 7.939, 13.322], [-2.361, 13.528, 13.354], [-0.115, 5.072, 13.402], [-4.888, 10.78, 13.377], [-0.049, 10.722, 13.389], [-4.862, 16.263, 13.288], [-2.525, 7.9, 13.284], [2.484, 2.302, 13.783], [0.861, 9.059, 13.854], [-3.618, 14.901, 13.942], [1.311, 6.371, 14.255], [-3.502, 12.04, 13.915], [-3.545, 6.313, 13.851], [-8.448, 12.013, 14.333], [0.973, 3.527, 14.076], [-3.827, 9.209, 14.181], [-2.981, 21.65, 15.789], [-4.002, 19.21, 15.862], [-4.908, 16.775, 15.971], [-0.935, 19.866, 15.92], [-5.124, 23.46, 15.77], [-6.111, 20.985, 15.951], [-6.995, 18.471, 15.986], [-7.239, 25.222, 15.987], [-8.15, 22.793, 15.852], [-9.124, 20.345, 15.868], [-9.435, 26.863, 16.033], [-10.419, 24.419, 15.947], [-6.251, 27.637, 15.943], [-1.903, 17.271, 15.827], [-12.477, 26.091, 15.858], [-8.538, 29.266, 15.905], [-1.531, 21.978, 18.137], [-2.458, 19.524, 18.059], [-3.385, 17.061, 18.134], [-4.323, 14.597, 18.144], [-3.637, 23.765, 18.092], [-4.563, 21.316, 18.05], [-5.489, 18.843, 18.156], [-5.73, 25.506, 18.135], [-6.675, 23.072, 18.135], [-7.616, 20.613, 18.106], [-7.88, 27.278, 18.175], [-8.799, 24.78, 18.169], [-9.727, 22.337, 18.112], [-9.982, 29.024, 18.156], [-10.92, 26.566, 18.165], [-11.866, 24.1, 18.111], [-3.047, 21.642, 20.39], [-3.988, 19.18, 20.39], [-4.93, 16.718, 20.39], [-0.936, 19.884, 20.39], [-5.159, 23.401, 20.39], [-6.1, 20.939, 20.39], [-7.041, 18.477, 20.39], [-7.271, 25.16, 20.39], [-8.212, 22.698, 20.39], [-9.153, 20.235, 20.39], [-9.382, 26.918, 20.39], [-10.323, 24.456, 20.39], [-6.329, 27.622, 20.39], [-1.877, 17.421, 20.39], [-12.435, 26.215, 20.39], [-8.441, 29.381, 20.39], [-1.521, 21.994, 22.613], [-2.462, 19.532, 22.613], [-3.403, 17.07, 22.613], [-4.344, 14.607, 22.613], [-3.632, 23.753, 22.613], [-4.574, 21.29, 22.613], [-5.515, 18.828, 22.613], [-5.744, 25.512, 22.613], [-6.685, 23.049, 22.613], [-7.626, 20.587, 22.613], [-7.856, 27.27, 22.613], [-8.797, 24.808, 22.613], [-9.738, 22.346, 22.613], [-9.967, 29.029, 22.613], [-10.909, 26.567, 22.613], [-11.85, 24.104, 22.613]]}, "structure_relaxed_by_DFT": {"cell_angstrom": [[4.935, 5.628, 0.0], [-9.617, 11.256, 0.0], [0.0, 0.0, 28.113]], "elements": ["O", "O", "O", "O", "O", "O", "O", "O", "W", "W", "W", "W", "W", "W", "W", "W", "O", "O", "O", "O", "O", "O", "O", "O", "O", "O", "O", "O", "O", "O", "O", "O", "W", "W", "W", "W", "W", "W", "W", "W", "O", "O", "O", "O", "O", "O", "O", "O", "O", "O", "O", "O", "O", "O", "O", "O", "W", "W", "W", "W", "W", "W", "W", "W", "O", "O", "O", "O", "O", "O", "O", "O", "O", "O", "O", "O", "O", "O", "O", "O", "W", "W", "W", "W", "W", "W", "W", "W", "O", "O", "O", "O", "O", "O", "O", "O", "Mo", "Mo", "Mo", "Mo", "Mo", "Mo", "Mo", "Mo", "Mo", "Mo", "Mo", "Mo", "Mo", "Mo", "Mo", "Mo", "Mo", "Mo", "Mo", "Mo", "Mo", "Mo", "Mo", "Mo", "Mo", "Mo", "Mo", "Mo", "Mo", "Mo", "Mo", "Mo", "Mo", "Mo", "Mo", "Mo", "Mo", "Mo", "Mo", "Mo", "Mo", "Mo", "Mo", "Mo", "Mo", "Mo", "Mo", "Mo", "Mo", "Mo", "Mo", "Mo", "Mo", "Mo", "Mo", "Mo", "Mo", "Mo", "Mo", "Mo", "Mo", "Mo", "Mo", "Mo"], "positions_angstrom": [[3.621, 4.929, 5.549], [-1.187, 10.557, 5.549], [-1.42, 2.068, 5.564], [-6.228, 7.696, 5.564], [-1.287, 7.755, 5.54], [-6.096, 13.383, 5.54], [-1.173, 4.89, 5.5], [-5.982, 10.518, 5.5], [2.472, 6.156, 6.347], [-2.337, 11.784, 6.347], [-0.227, 3.298, 6.296], [-5.036, 8.926, 6.296], [-0.156, 9.03, 6.317], [-4.964, 14.658, 6.317], [-2.28, 6.177, 6.277], [-7.088, 11.805, 6.277], [1.093, 7.518, 6.783], [-3.715, 13.146, 6.783], [1.204, 4.653, 6.818], [-3.605, 10.281, 6.818], [-3.592, 4.696, 6.73], [-8.4, 10.324, 6.73], [1.031, 1.823, 6.776], [-3.777, 7.451, 6.776], [-1.192, 3.767, 7.881], [-6.001, 9.395, 7.881], [-1.31, 6.621, 7.881], [-6.119, 12.249, 7.881], [3.46, 6.588, 7.936], [-1.348, 12.216, 7.936], [-1.152, 9.449, 7.915], [-5.96, 15.077, 7.915], [-2.502, 5.08, 8.442], [-7.311, 10.708, 8.442], [0.036, 7.94, 8.478], [-4.773, 13.568, 8.478], [-0.069, 2.204, 8.479], [-4.878, 7.832, 8.479], [2.264, 5.066, 8.521], [-2.544, 10.694, 8.521], [-3.781, 6.236, 9.221], [-8.59, 11.864, 9.221], [1.415, 9.157, 9.251], [-3.394, 14.785, 9.251], [1.187, 3.401, 9.259], [-3.622, 9.029, 9.259], [0.926, 6.296, 9.335], [-3.883, 11.924, 9.335], [-1.049, 7.906, 10.267], [-5.87, 13.561, 10.221], [3.367, 5.101, 10.268], [-1.458, 10.702, 10.252], [-1.494, 5.064, 10.266], [-6.288, 10.715, 10.25], [-1.138, 2.256, 10.25], [-5.945, 7.874, 10.224], [2.315, 3.418, 11.036], [-2.494, 9.068, 11.065], [-0.122, 0.64, 11.096], [-4.954, 6.21, 11.022], [-0.091, 6.248, 11.102], [-4.936, 11.917, 11.099], [-2.515, 3.429, 11.074], [-7.283, 9.071, 11.067], [1.036, 4.699, 11.633], [-3.83, 10.367, 11.647], [1.197, 1.928, 11.537], [-3.644, 7.514, 11.577], [1.298, 7.499, 11.646], [-3.548, 13.205, 11.618], [-3.885, 4.683, 11.58], [-8.6, 10.371, 11.633], [3.681, 6.633, 12.718], [-1.139, 12.224, 12.572], [-1.438, 3.829, 12.685], [-6.144, 9.424, 12.649], [3.479, 3.762, 12.612], [-1.436, 9.491, 12.683], [-1.201, 6.634, 12.672], [-6.057, 12.304, 12.702], [2.368, 7.95, 13.354], [-2.366, 13.51, 13.317], [-0.117, 5.088, 13.354], [-4.918, 10.769, 13.351], [-0.09, 10.716, 13.411], [-4.86, 16.262, 13.312], [-2.529, 7.877, 13.251], [2.481, 2.337, 13.69], [0.828, 9.03, 13.829], [-3.583, 14.919, 13.903], [1.29, 6.345, 14.201], [-3.508, 12.01, 13.883], [-3.568, 6.296, 13.83], [-8.425, 12.074, 14.282], [0.998, 3.576, 14.065], [-3.854, 9.159, 14.145], [-2.988, 21.696, 15.788], [-3.942, 19.234, 15.852], [-4.894, 16.802, 15.94], [-0.905, 19.898, 15.924], [-5.116, 23.472, 15.815], [-6.105, 21.022, 15.893], [-6.962, 18.515, 15.963], [-7.246, 25.272, 15.936], [-8.116, 22.799, 15.828], [-9.087, 20.341, 15.845], [-9.416, 26.906, 15.974], [-10.368, 24.458, 15.904], [-6.222, 27.657, 15.94], [-1.885, 17.328, 15.827], [-12.454, 26.123, 15.829], [-8.491, 29.32, 15.839], [-1.505, 22.014, 18.113], [-2.442, 19.558, 18.049], [-3.367, 17.096, 18.114], [-4.307, 14.638, 18.108], [-3.606, 23.804, 18.088], [-4.532, 21.344, 18.037], [-5.474, 18.87, 18.109], [-5.696, 25.557, 18.111], [-6.641, 23.112, 18.104], [-7.587, 20.637, 18.094], [-7.854, 27.311, 18.14], [-8.762, 24.822, 18.135], [-9.694, 22.37, 18.089], [-9.956, 29.054, 18.119], [-10.89, 26.587, 18.125], [-11.833, 24.139, 18.072], [-3.017, 21.676, 20.344], [-3.958, 19.214, 20.344], [-4.899, 16.752, 20.344], [-0.905, 19.918, 20.344], [-5.129, 23.435, 20.344], [-6.07, 20.973, 20.344], [-7.011, 18.511, 20.344], [-7.24, 25.194, 20.344], [-8.182, 22.732, 20.344], [-9.123, 20.269, 20.344], [-9.352, 26.953, 20.344], [-10.293, 24.49, 20.344], [-6.299, 27.656, 20.344], [-1.847, 17.455, 20.344], [-12.405, 26.249, 20.344], [-8.411, 29.415, 20.344], [-1.491, 22.028, 22.567], [-2.432, 19.566, 22.567], [-3.373, 17.104, 22.567], [-4.314, 14.641, 22.567], [-3.602, 23.787, 22.567], [-4.543, 21.325, 22.567], [-5.485, 18.862, 22.567], [-5.714, 25.546, 22.567], [-6.655, 23.083, 22.567], [-7.596, 20.621, 22.567], [-7.826, 27.304, 22.567], [-8.767, 24.842, 22.567], [-9.708, 22.38, 22.567], [-9.937, 29.063, 22.567], [-10.878, 26.601, 22.567], [-11.82, 24.139, 22.567]]}, "notes_on_the_results": {"warnings": ["The ceramic's top, from which the height is taken, is at its highest O, and 0.26 Å above the bare face's. Of the atoms in its outer 1 Å, 3 of 8 O have risen by 0.13 to 0.32 Å, 7 of 8 W have risen by 0.10 to 0.48 Å and 3 of 8 O have sunk by 0.10 to 0.16 Å. The rest have kept their heights within 0.1 Å."]}, "run_times": ["search of a film's placings with PET-MAD (160 atoms): 168 s on 16 vCPUs (AMD EPYC).", "r²SCAN+rVV10 relaxation of a slab, 5 runs (64 to 160 atoms): 32 to 997 s each on 16 vCPUs (AMD EPYC, Intel Xeon)."]}